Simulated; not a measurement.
{"formula": "Y2AgC", "space_group": "R-3m", "property": "plasma frequency and Fermi velocity", "method": {"name": "r²SCAN", "program": "The DFT code and BoltzTraP2 26.3.1", "known_error": "In our tests on 28 metals, its plasma frequencies missed the measured ones by 13% in the median and were mostly too high, most of all in the magnets Fe and FeSn, at 1.7 and 2.6 times the measured."}, "notes": ["BoltzTraP2 interpolated the bands from 256 irreducible k-points. The sums over the Fermi surface are at 300 K, without spin–orbit coupling. The plasma frequency is Drude's, unscreened. All electrons are taken to have one mean free path λ, which isn't calculated. Correlations that make electrons heavier are left out.", "These are the figures of the magnetic order that is given, and can change much with that order."], "caution": "The crystal's structure or ground state is in some doubt; see the notes after the results.", "values": {"plasma_frequency_eV": 3.64, "rms_fermi_velocity_1e5_m_per_s": 4.85, "resistivity_times_mean_free_path_1e-16_ohm_m2": 19.2, "lowest_plasma_frequency_eV": 2.84, "highest_plasma_frequency_eV": 3.99, "resistivity_times_mean_free_path_along_best_axis_1e-16_ohm_m2": 16.7, "resistivity_times_mean_free_path_along_worst_axis_1e-16_ohm_m2": 27.8, "spin_polarisation_of_current_percent": 32}, "structure": {"cell": {"a": 3.663, "c": 21.863}, "sites": [["Y", "6c", 0, 0, 0.2274], ["Ag", "3a", 0, 0, 0], ["C", "3b", 0, 0, 0.5]], "relaxed_in": "r²SCAN", "starting_structure": "a calculated one from the Alexandria database"}, "ground_state": {"method": "r²SCAN", "program": "dft", "energy_above_hull_meV_per_atom": 57, "magnetic_order": "ferromagnetic", "kind_of_order_is_decided_in_this_method": false}, "notes_on_the_results": {"notes": ["The plasma frequency is 3.99 eV in the ab plane and 2.84 along c, with a root mean square of 3.64.", "The resistivity times λ is 16.7 × 10⁻¹⁶ Ω m² in the ab plane and 27.8 along c, with a harmonic mean of 19.2.", "The mean plasma frequency is 2.96 eV for the majority spin and 2.12 eV for the minority spin, which add in squares. In these sums the two spins have 0.37 and 0.09 states per eV and atom, with root-mean-square velocities of 4.41 and 6.34 × 10⁵ m/s. With one relaxation time, the current's spin polarisation is 32%, in favour of the majority spin.", "The remaining notes are on the crystal's structure and ground state.", "The magnetic order is undecided, since no order with opposed spins was tried. DFT often gives a metal weak moments that the real one lacks, so this one's may not be real."]}, "run_times": {"this_property": ["r²SCAN single point with band energies, 3 runs (4 atoms, 2,700 k-points, spin-polarised): from 17 s (bands at 256 k-points) to 33 s (bands at 132 k-points) on 16 vCPUs (Intel Xeon), summing to 74 s.", "BoltzTraP2, band interpolation and Boltzmann transport, 2 runs (4 atoms, 4 bands): 6 s (132 irreducible k-points) and 7 s (256 irreducible k-points) on 4 vCPUs (AMD EPYC).", "Together these used 21 vCPU-minutes."]}}